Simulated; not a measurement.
{"formula": "V2CoIrSi2", "space_group": "Pm", "property": "refractive index and optical absorption", "method": {"name": "r²SCAN by independent particles, moved to HSE06's gap, without excitons, local fields, phonons or spin–orbit coupling", "program": "dft"}, "notes": ["The onsets share the error of HSE06's gap. In our tests on eight compounds of Cr, Fe, Co or Ni without moments, HSE06's gap was always wider than the measured one, by 0.5 to 2.3 eV, about as much as it lay above plain r²SCAN's.", "The remaining notes are on the crystal's structure and ground state.", "r²SCAN puts the magnetic metals Cr, Fe and Co too low in energy beside many of their compounds, so one that has been made can seem unstable, most of all where that element is among its competing phases.", "In an intermetallic compound, boride, carbide or silicide of a transition metal, the gap in r²SCAN can be too wide as well as too narrow."], "caution": "Some of these results are doubtful; see the notes after them.", "values": {"refractive_index_at_long_wavelengths": 4.56, "electronic_permittivity": 20.8, "refractive_index_at_589_nm": 7.1, "refractive_index_at_589_nm_by_polarisation": {"along b": 7.03, "along a": 7.08, "perpendicular to the ab plane": 7.2}, "birefringence_at_long_wavelengths": 0.053, "birefringence_at_589_nm": 0.169, "abbe_number": null, "onset_of_direct_absorption_at_1_per_μm_eV": 1.64, "onset_above_band_gap_eV": 0.5, "onset_of_direct_absorption_at_10_per_μm_eV": 2.02, "direct_absorption_at_589_nm_per_μm": 21, "efficiency_of_an_ideal_solar_cell_0.5_μm_thick_by_direct_absorption_percent": 20.7}, "structure": {"cell": {"a": 6.819, "b": 3.918, "c": 13.028, "beta": 99.68}, "sites": [["V", "1a", 0, 0, 0], ["V", "1a", 0.237, 0, 0.749], ["V", "1a", 0.4857, 0, 0.5031], ["V", "1a", 0.7448, 0, 0.2402], ["V", "1b", 0.0113, 0.5, 0.5061], ["V", "1b", 0.2445, 0.5, 0.2396], ["V", "1b", 0.5037, 0.5, 0.0068], ["V", "1b", 0.7666, 0.5, 0.7592], ["Co", "1a", 0.1857, 0, 0.5662], ["Co", "1a", 0.6882, 0, 0.0617], ["Co", "1a", 0.9418, 0, 0.8177], ["Co", "1b", 0.1859, 0.5, 0.06], ["Ir", "1a", 0.4328, 0, 0.3093], ["Ir", "1b", 0.4384, 0.5, 0.8161], ["Ir", "1b", 0.688, 0.5, 0.5677], ["Ir", "1b", 0.936, 0.5, 0.3109], ["Si", "1a", 0.1239, 0, 0.3822], ["Si", "1a", 0.3704, 0, 0.1169], ["Si", "1a", 0.6366, 0, 0.8806], ["Si", "1a", 0.8835, 0, 0.632], ["Si", "1b", 0.1209, 0.5, 0.8795], ["Si", "1b", 0.3656, 0.5, 0.6264], ["Si", "1b", 0.624, 0.5, 0.3777], ["Si", "1b", 0.8737, 0.5, 0.1176]], "relaxed_in": "r²SCAN", "starting_structure": "a calculated one from the Open Quantum Materials Database"}, "ground_state": {"method": "r²SCAN", "program": "dft", "energy_above_hull_meV_per_atom": 65, "magnetic_order": "none"}, "notes_on_the_results": {"notes": ["The shift to HSE06's gap, of 0.70 eV, is probably set by d or f levels. It would then be false for the other transitions, and this spectrum far from the real one.", "Every transition is moved up by 0.70 eV, which makes the least direct gap 1.22 eV, as in HSE06. The band gap in HSE06 is 1.13 eV, and without phonons nothing is absorbed between the two.", "The transition across r²SCAN's least direct gap, at Γ, is forbidden or nearly so: its Kane energy 2|p|²/m is under 0.01 eV. The first transition at that point whose mean Kane energy is 1 eV or more lies 1.32 eV higher.", "Direct absorption that is under 1 per μm, but can still matter in a thick piece, begins at the least direct gap of 1.22 eV.", "Some polarisation reaches 1 per μm at 1.50 eV, and at 1.74 eV all of them do, a spread of 0.24 eV. The first polarisation lies along c and the last perpendicular to the bc plane, 88° apart.", "Up to 8 eV, the mean ε₂, smoothed by 0.1 eV, has peaks of 45 at 2.5 eV and 19 at 4.8 eV.", "Light of 589 nm lies above the direct gap, so the index there is the real part of a complex one, which we haven't tested and which can change fast with the wavelength. The mean index doesn't rise from 656 nm to 486, where it is 6.12 and 5.85, so it has no Abbe number.", "Sunlight (AM1.5G) offers 43.2 mA/cm² above the band gap of 1.13 eV, of which a film 500 nm thick on a mirror, with no reflection at its front, absorbs 27.1 by direct transitions. With only the radiative loss of a perfect absorber with that gap, a film's efficiency would be 20.7%. That is as uncertain as the absorption near the edge.", "The shift exceeds the gap that it corrects, so the strength of the absorption near the edge is uncertain. If p, d or f levels of Ir form a band edge, spin–orbit coupling mixes them, which can brighten a weak or forbidden transition, though not one that parity forbids, and can shrink the spread between polarisations.", "Spin–orbit coupling, which is left out, narrows the least direct gap by 0.06 eV, and may move the onsets by as much."], "on_the_method": {"known_error": "In our test on pyrite, in which so large a shift was set by d levels, this method put the edge of absorption over 1 eV too high."}}, "run_times": {"this_property": ["HSE06 single point with band energies (24 atoms, 40 k-points, bands at 5 k-points): 54 s on 16 vCPUs (AMD EPYC).", "r²SCAN single point with independent-particle optics (24 atoms, 100 k-points, 50-point k-mesh for the optics, 289 bands, k·p interpolation between the k-points): 1.7 min on 16 vCPUs (AMD EPYC).", "r²SCAN single point with independent-particle optics (24 atoms, 100 k-points, 1 k-point for the optics, 112 empty bands): 71 s on 16 vCPUs (AMD EPYC).", "Together these used 60 vCPU-minutes."]}}